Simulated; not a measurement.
{"formula": "PtBrCl3", "space_group": "Cc", "property": "electric field gradients and quadrupole couplings", "method": {"name": "r²SCAN+rVV10", "program": "dft", "known_error": "In our tests on 74 crystals, 83 quadrupole couplings of various elements lay typically 10% from the measured ones, and within 25% four times in five, though small ones can be far off."}, "notes": ["The gradients are for atoms at rest. Vzz is the tensor's principal value of largest size. A coupling is the size of eQVzz/h, for the isotope's tabulated quadrupole moment Q (Stone, IAEA, INDC(NDS)-0833, 2021). A site's number counts its element's sites in the structure's order.", "Spin–orbit coupling is left out, which can move the gradients at and beside Pt. In our tests it moved some heavy elements' by next to nothing, and Bi's in Bi₂Se₃ by over half.", "The remaining notes are on the crystal's structure and ground state.", "In our tests on compounds of Rh, Ir, Pd, Pt or Au with oxygen or a halogen, the gap in r²SCAN+rVV10 was typically 30 to 50% narrower than HSE06's, which may itself be too wide."], "caution": "The crystal's structure or ground state is in some doubt; see the notes after the results.", "structure": {"cell": {"a": 6.995, "b": 14.12, "c": 6.058, "beta": 124.44}, "sites": [["Pt", "4a", 0, 0.061, 0], ["Br", "4a", 0.2488, 0.1802, 0.9995], ["Cl", "4a", 0.2259, 0.0592, 0.4679], ["Cl", "4a", 0.2694, 0.3265, 0.5083], ["Cl", "4a", 0.2716, 0.4394, 0.0331]], "relaxed_in": "r²SCAN+rVV10", "starting_structure": "a calculated one from the Alexandria database"}, "values": {"sites": {"Pt": {"Vzz_1e21_V_per_m2": null}, "Br": {"Vzz_1e21_V_per_m2": 79.6, "asymmetry": 0.07, "isotope": "79Br", "quadrupole_coupling_size_MHz": 595, "highest_NQR_line_MHz": 297}, "Cl1": {"Vzz_1e21_V_per_m2": -26.1, "asymmetry": 0.44, "Vzz_axis": "at 90° to its shortest bond (to Pt)", "isotope": "35Cl", "quadrupole_coupling_size_MHz": 51.5, "highest_NQR_line_MHz": 26.6}, "Cl2": {"Vzz_1e21_V_per_m2": 36.3, "asymmetry": 0.04, "Vzz_axis": "towards a neighbouring Pt", "isotope": "35Cl", "quadrupole_coupling_size_MHz": 71.7, "highest_NQR_line_MHz": 35.9}, "Cl3": {"Vzz_1e21_V_per_m2": -25.4, "asymmetry": 0.5, "Vzz_axis": "at 89° to its shortest bond (to Pt)", "isotope": "35Cl", "quadrupole_coupling_size_MHz": 50.2, "highest_NQR_line_MHz": 26.1}}}, "ground_state": {"method": "r²SCAN+rVV10", "program": "dft", "energy_above_hull_meV_per_atom": 12, "magnetic_order": "none"}, "notes_on_the_results": {"notes": ["In 10²¹ V/m², Vzz comes out as +6.9 (asymmetry 0.60) at Pt. That isn't given as a value, since it's what is left of large parts that cancel, on which our codes have disagreed.", "By Löwdin's projections, Cl1's p orbital along the axis of Vzz holds 1.99 electrons, and the two across it 1.61 each on average; Cl2's p orbital along the axis of Vzz holds 1.39 electrons, and the two across it 1.97 each on average; Cl3's p orbital along the axis of Vzz holds 1.98 electrons, and the two across it 1.61 each on average. These counts move charge from anions to cations, so they compare only between sites with like neighbours, and to about 0.03 electron. In our tests such counts followed large changes of a gradient, but not always those of about 10%.", "The remaining notes are on the crystal's structure and ground state.", "The crystal's relaxation moved far from the starting structure."]}, "run_times": {"this_property": ["r²SCAN+rVV10 single point with electric field gradients (10 atoms, 160 k-points): 28 s on 16 vCPUs (Intel Xeon).", "r²SCAN+rVV10 single point (10 atoms, 160 k-points): 21 s on 16 vCPUs (Intel Xeon).", "Together these used 13 vCPU-minutes."]}}